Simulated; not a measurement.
{"material": "amorphous SiO₂/largely crystalline HfO₂ with an oxide layer of 50% Ge and 50% La, at 3.6×10¹⁴ cations/cm²", "family": "thinner and thicker dipole layers between amorphous silica and largely crystalline hafnia", "design": {"dopant": "La", "codopant": "Ge", "share": 50, "cations": 4}, "added_cations_1e14_per_cm2": {"Ge": 1.81, "La": 1.81}, "method": "Learned potentials made this structure. NEP89 quenched the two films, and PET-MAD relaxed them, and then, with every mass set to 25 u, melted the middle of the stack at 5000 K, held it at 3200 K for 4.5 ps, cooled it to 1400 K in 9 ps and then to 100 K, and relaxed it. r²SCAN at 500 eV (PAW, Γ point, dipole correction) then relaxed it for up to 12 steps, towards 0.12 eV/Å. Atoms tagged 0 stayed where the potentials put them, and those tagged 2 moved as one body. The undoped stacks' and crystalline oxides' values were calculated beforehand in the DFT code, with the same PAW files. A threshold shift is the vacuum step of a blank, which is the same stack with a layer of HfO₂, less this stack's. The blank's layer has as many cations as this one. What HSE06 adds to the blank is taken from a blank with eight. No cell was tested for whether bonds still join the silica to the hafnia.", "check_against_measurements": "At this dose the method failed its check. With La, Al and Y, mean shifts from the blank were 0.165 V off, where predicting no shift gives 0.166, though the three came out in the measured order. From the stack with no layer, which wasn't the check's zero, they were 0.05 V off. The measured values were interpolated or scaled from other doses, and the other elements and quantities are unchecked at this one. No measured shift was compared for Ge. Measured with La alone, in other stacks: −55 mV for each 10¹⁴/cm² (Suarez-Segovia et al., IEEE Electron Device Letters), and −0.35 V from a cap of unknown dose (Sato et al., VLSI Symposium 2008).", "limits": "There is no silicon channel, gate metal or fixed charge, and the layer was put at the interface by hand. The potentials have no explicit long-range electrostatics. PET-MAD's energies favour large dipoles more than r²SCAN's do, so it probably exaggerates differences between layers. The slab's free faces can set its gap. The melt's height is fixed by an assumed volume for each oxide, which the added thickness mostly repeats.", "note": "This is one small glass. Its step scatters from glass to glass by 0.6 to 1.2 V, depending on the layer, so only the mean of many is a prediction. A state's shares are as the DFT code divides it among the atoms, and another division would give other shares.", "zero_of_the_shifts": "The blank only adds HfO₂ to HfO₂, which should shift nothing, yet its vacuum step lies 0.21 ± 0.05 V from that of the stack with no layer, for an unknown cause. So the zero of these shifts is unsure by about that much, and those from the blank were mostly more negative than the measured ones.", "threshold_shift_of_all_cells_V": {"mean": -0.225, "standard_error": 0.069, "cells": 127, "mean_from_the_stack_with_no_layer": -0.007}, "r2SCAN": {"vacuum_step_hafnia_less_silica_eV": -1.244, "slab_gap_eV": 4.166, "highest_filled_state_shares": {"O": 0.95, "Si": 0.01, "Hf": 0.02, "La": 0.01, "Ge": 0.01}, "lowest_empty_state_shares": {"O": 0.52, "Si": 0.01, "Hf": 0.15, "La": 0.1, "Ge": 0.22}, "threshold_shift_V": -0.609, "largest_force_left_eV_per_angstrom": 0.076, "dopants": {"Ge": {"effective_coordination_number": 4.22, "oxygen_bond_angstrom": 1.799, "share_of_its_oxygens_on_Si": 0.0, "share_of_its_oxygens_on_Hf": 0.89}, "La": {"effective_coordination_number": 4.01, "oxygen_bond_angstrom": 2.339, "share_of_its_oxygens_on_Si": 0.25, "share_of_its_oxygens_on_Hf": 0.62}}, "Si_O_Si_bridges": 45, "oxygens_on_one_Si": 6, "O_O_bonds": 0}, "structure_from_the_learned_potentials": {"cell_angstrom": [10.5, 10.5, 28.0], "elements": "O O O O Si O Si O O O O O Si O O Si Si Si O Si Si O O O Si O Si O O Si O O O Si O O O O O Si Si O O Si O O O O O Si Si O O O O O O Si Si O Si O O O Si Si O O Si O O Si O O Hf Hf O O O O O O O O O Hf Hf O Hf O Hf Hf Hf Hf O O Hf O Hf O O O O O O O O Hf Hf O Hf Hf Hf O O O Hf O O O O O O Hf O Hf O O O O O O Hf Hf O O O Hf O O O O Hf Hf O O O O La O O La Ge Ge O", "tags": "10110000110111101011100100001110110111110001000101110100000011100101001011211212112221121211122221221211121222221122222121121111121221211112221211111111111", "positions_angstrom": [[4.422, 8.593, 9.829], [8.443, 6.073, 7.872], [4.38, 4.571, 12.952], [5.147, 9.728, 12.145], [9.724, 2.888, 8.353], [2.887, 0.908, 8.057], [4.263, 3.494, 7.025], [10.034, 6.24, 5.862], [0.813, 9.093, 10.24], [2.664, 9.006, 12.327], [4.219, 4.968, 6.358], [7.768, 5.256, 10.162], [3.408, 1.829, 9.342], [4.777, 6.021, 10.637], [1.093, 4.728, 11.237], [7.697, 0.242, 5.883], [1.412, 3.14, 11.526], [8.454, 5.959, 6.239], [0.753, 7.211, 12.338], [0.077, 5.926, 11.559], [5.058, 5.855, 12.248], [3.634, 6.554, 8.22], [2.22, 6.694, 6.056], [10.496, 2.384, 11.668], [1.938, 1.7, 6.971], [7.77, 4.581, 5.648], [6.352, 8.117, 6.142], [4.83, 7.526, 5.998], [7.98, 3.253, 11.774], [5.158, 9.896, 10.487], [8.422, 0.81, 12.079], [3.028, 2.708, 6.269], [8.911, 8.84, 9.054], [9.051, 5.615, 9.255], [8.655, 2.882, 7.166], [9.073, 1.996, 9.577], [6.663, 5.588, 12.486], [9.259, 5.445, 12.391], [2.306, 2.373, 10.402], [8.986, 2.034, 11.224], [7.491, 9.409, 8.526], [9.236, 10.458, 5.439], [0.541, 7.594, 7.957], [1.668, 8.206, 11.337], [6.641, 9.567, 5.41], [3.904, 3.24, 8.618], [10.012, 4.357, 8.988], [6.647, 9.878, 9.844], [6.643, 8.289, 7.725], [3.88, 7.056, 9.742], [4.86, 3.781, 14.332], [2.432, 7.105, 10.445], [7.672, 0.173, 7.517], [9.988, 6.569, 10.175], [0.144, 10.117, 7.724], [0.609, 8.67, 5.555], [5.844, 3.1, 6.854], [0.024, 8.908, 8.805], [0.727, 7.261, 6.356], [7.322, 1.73, 5.331], [7.876, 4.861, 11.727], [6.044, 2.753, 13.963], [4.585, 7.244, 12.931], [1.306, 0.767, 5.799], [0.179, 10.134, 6.094], [4.127, 8.807, 13.127], [0.671, 2.4, 7.772], [0.791, 1.487, 14.747], [3.73, 6.478, 6.623], [7.495, 7.1, 5.596], [4.452, 0.825, 10.098], [7.357, 3.101, 6.237], [7.551, 8.872, 18.874], [4.105, 9.142, 14.698], [7.436, 7.139, 22.241], [0.965, 3.7, 18.504], [8.285, 2.454, 15.794], [8.584, 1.889, 22.669], [10.147, 1.62, 18.816], [8.91, 3.64, 20.856], [5.001, 1.806, 19.012], [2.308, 5.319, 18.195], [3.333, 5.386, 22.667], [0.936, 3.636, 20.663], [0.897, 8.888, 22.622], [8.995, 8.853, 17.468], [3.632, 1.923, 17.244], [8.585, 8.887, 22.669], [3.904, 5.573, 16.718], [6.184, 3.641, 20.657], [3.906, 8.985, 16.999], [1.198, 6.882, 15.194], [1.234, 7.046, 18.507], [7.436, 3.639, 22.243], [3.339, 8.893, 22.666], [6.143, 8.89, 22.61], [4.775, 8.891, 21.136], [0.174, 5.088, 14.907], [10.027, 8.89, 21.147], [3.338, 1.89, 22.665], [1.007, 8.873, 14.702], [3.655, 3.639, 20.848], [4.536, 3.695, 17.405], [10.449, 5.477, 19.076], [2.634, 5.384, 15.137], [3.66, 7.14, 20.856], [2.088, 3.133, 12.954], [4.775, 1.891, 21.136], [7.439, 0.138, 22.242], [0.894, 1.891, 22.624], [10.027, 1.89, 21.148], [2.189, 3.638, 22.246], [1.207, 0.066, 18.564], [10.318, 8.823, 19.019], [8.908, 7.142, 20.851], [6.138, 5.39, 22.613], [2.189, 7.139, 22.247], [6.186, 7.138, 20.655], [0.938, 7.142, 20.662], [5.045, 5.554, 19.044], [3.658, 0.142, 20.849], [10.487, 7.172, 16.821], [1.9, 3.085, 16.801], [2.193, 0.139, 22.248], [2.497, 0.146, 16.601], [6.443, 7.116, 18.442], [5.365, 4.948, 15.365], [0.023, 10.235, 16.849], [3.68, 2.852, 15.056], [0.891, 5.394, 22.614], [9.774, 3.605, 17.409], [8.581, 5.392, 22.666], [4.772, 5.389, 21.138], [1.622, 3.463, 14.819], [6.143, 1.892, 22.61], [5.054, 8.969, 18.829], [7.816, 7.389, 16.81], [6.093, 3.748, 18.642], [5.059, 7.243, 16.946], [8.911, 0.139, 20.857], [0.937, 0.138, 20.667], [6.186, 0.138, 20.656], [6.391, 0.181, 18.524], [10.023, 5.392, 21.142], [2.548, 7.364, 16.644], [2.395, 8.909, 18.56], [2.308, 1.753, 18.79], [8.05, 0.177, 17.162], [7.391, 1.146, 14.067], [5.048, 0.285, 16.956], [7.435, 2.166, 18.504], [8.56, 5.139, 16.091], [8.859, 1.987, 17.434], [1.103, 10.451, 15.431], [7.359, 5.188, 18.089]]}, "structure_after_r2SCAN": {"cell_angstrom": [10.5, 10.5, 28.0], "elements": "O O O O Si O Si O O O O O Si O O Si Si Si O Si Si O O O Si O Si O O Si O O O Si O O O O O Si Si O O Si O O O O O Si Si O O O O O O Si Si O Si O O O Si Si O O Si O O Si O O Hf Hf O O O O O O O O O Hf Hf O Hf O Hf Hf Hf Hf O O Hf O Hf O O O O O O O O Hf Hf O Hf Hf Hf O O O Hf O O O O O O Hf O Hf O O O O O O Hf Hf O O O Hf O O O O Hf Hf O O O O La O O La Ge Ge O", "tags": "10110000110111101011100100001110110111110001000101110100000011100101001011211212112221121211122221221211121222221122222121121111121221211112221211111111111", "positions_angstrom": [[4.346, 8.708, 9.724], [8.443, 6.073, 7.872], [4.349, 4.643, 12.704], [5.186, 9.775, 12.048], [9.724, 2.888, 8.353], [2.887, 0.908, 8.057], [4.263, 3.494, 7.025], [10.034, 6.24, 5.862], [0.809, 9.088, 10.23], [2.707, 9.036, 12.205], [4.219, 4.968, 6.358], [7.756, 5.237, 10.125], [3.394, 1.841, 9.316], [4.912, 6.189, 10.544], [1.099, 4.758, 11.182], [7.697, 0.242, 5.883], [1.405, 3.155, 11.418], [8.454, 5.959, 6.239], [0.786, 7.199, 12.322], [0.067, 5.921, 11.532], [5.108, 5.942, 12.15], [3.634, 6.554, 8.22], [2.22, 6.694, 6.056], [10.472, 2.47, 11.639], [1.938, 1.7, 6.971], [7.77, 4.581, 5.648], [6.352, 8.117, 6.142], [4.83, 7.526, 5.998], [7.962, 3.236, 11.735], [5.15, 9.956, 10.409], [8.463, 0.776, 12.026], [3.028, 2.708, 6.269], [8.91, 8.834, 9.051], [9.05, 5.613, 9.247], [8.655, 2.882, 7.166], [9.08, 1.983, 9.559], [6.694, 5.621, 12.46], [9.241, 5.437, 12.341], [2.203, 2.349, 10.269], [8.986, 2.029, 11.203], [7.491, 9.409, 8.526], [9.236, 10.458, 5.439], [0.541, 7.594, 7.957], [1.685, 8.205, 11.29], [6.641, 9.567, 5.41], [3.904, 3.24, 8.618], [10.012, 4.357, 8.988], [6.647, 9.898, 9.818], [6.643, 8.289, 7.725], [3.901, 7.137, 9.695], [4.818, 3.822, 14.071], [2.464, 7.094, 10.433], [7.672, 0.173, 7.517], [9.971, 6.585, 10.167], [0.144, 10.117, 7.724], [0.609, 8.67, 5.555], [5.844, 3.1, 6.854], [0.024, 8.908, 8.805], [0.727, 7.261, 6.356], [7.322, 1.73, 5.331], [7.862, 4.837, 11.681], [5.92, 2.739, 13.663], [4.64, 7.314, 12.87], [1.306, 0.767, 5.799], [0.179, 10.134, 6.094], [4.162, 8.869, 12.988], [0.671, 2.4, 7.772], [0.678, 1.691, 14.422], [3.73, 6.478, 6.623], [7.495, 7.1, 5.596], [4.473, 0.902, 10.083], [7.357, 3.101, 6.237], [7.502, 9.07, 18.439], [4.103, 9.285, 14.516], [7.378, 7.331, 21.81], [0.89, 3.923, 18.104], [8.226, 2.685, 15.395], [8.526, 2.081, 22.238], [10.072, 1.806, 18.393], [8.852, 3.832, 20.425], [4.968, 1.989, 18.597], [2.229, 5.524, 17.787], [3.276, 5.577, 22.235], [0.879, 3.828, 20.232], [0.84, 9.08, 22.19], [8.928, 9.036, 17.029], [3.574, 2.088, 16.87], [8.528, 9.079, 22.238], [3.847, 5.75, 16.354], [6.127, 3.833, 20.225], [3.838, 9.156, 16.647], [1.152, 7.058, 14.78], [1.149, 7.258, 18.072], [7.379, 3.831, 21.811], [3.282, 9.084, 22.234], [6.086, 9.082, 22.179], [4.718, 9.083, 20.705], [0.15, 5.249, 14.564], [9.97, 9.082, 20.716], [3.281, 2.082, 22.234], [0.931, 9.078, 14.3], [3.598, 3.831, 20.417], [4.383, 3.888, 17.112], [10.372, 5.688, 18.649], [2.603, 5.551, 14.761], [3.602, 7.332, 20.425], [2.221, 3.122, 12.755], [4.718, 2.083, 20.704], [7.382, 0.33, 21.811], [0.837, 2.083, 22.193], [9.969, 2.082, 20.717], [2.131, 3.83, 21.815], [1.142, 0.258, 18.148], [10.241, 9.004, 18.591], [8.851, 7.334, 20.42], [6.081, 5.582, 22.182], [2.131, 7.331, 21.816], [6.128, 7.33, 20.223], [0.88, 7.334, 20.231], [4.997, 5.756, 18.62], [3.601, 0.334, 20.418], [10.411, 7.38, 16.381], [1.807, 3.243, 16.449], [2.136, 0.331, 21.816], [2.42, 0.322, 16.209], [6.397, 7.302, 18.013], [5.363, 5.0, 15.082], [-0.062, 10.425, 16.443], [3.623, 2.971, 14.83], [0.834, 5.586, 22.183], [9.701, 3.82, 17.004], [8.524, 5.584, 22.234], [4.715, 5.581, 20.707], [1.538, 3.634, 14.521], [6.085, 2.084, 22.178], [5.007, 9.154, 18.435], [7.74, 7.583, 16.36], [6.024, 3.938, 18.215], [4.999, 7.42, 16.552], [8.854, 0.331, 20.425], [0.88, 0.33, 20.236], [6.129, 0.33, 20.225], [6.341, 0.37, 18.096], [9.965, 5.584, 20.71], [2.482, 7.554, 16.246], [2.317, 9.094, 18.179], [2.253, 1.91, 18.415], [7.955, 0.359, 16.661], [7.288, 1.138, 13.958], [4.998, 0.466, 16.56], [7.372, 2.354, 18.056], [8.457, 5.319, 15.629], [8.817, 2.208, 17.021], [1.027, 10.641, 15.042], [7.289, 5.378, 17.649]]}, "run_times": ["melt and quench of 2 cells with the learned potential PET-MAD, 64 runs (155 atoms): 2,180 to 5,433 s each on 4 vCPUs (AMD EPYC, Intel Xeon).", "r²SCAN relaxation, 128 runs (155 atoms): 104 to 811 s each on 16 vCPUs (AMD EPYC, Intel Xeon).", "HSE06 single point, 4 runs (155 atoms): 494 to 588 s each on 16 vCPUs (AMD EPYC)."]}